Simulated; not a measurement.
{"formula": "Cs4ZnP2", "space_group": "R-3m", "property": "band gap", "method": {"name": "HSE06, without phonons or spin–orbit coupling, but for the values that name the coupling", "program": "dft", "known_error": "In our tests on 150 semiconductors to which it gave 1 to 4 eV, HSE06 missed the measured gap by 0.3 eV on average, and was up to about 1 eV too narrow in ionic ones."}, "notes": ["Coordinates of k are in the reciprocal axes of the conventional cell."], "structure": {"cell": {"a": 6.1, "c": 27.211}, "sites": [["Cs", "6c", 0, 0, 0.209], ["Cs", "6c", 0, 0, 0.375], ["Zn", "3a", 0, 0, 0], ["P", "6c", 0, 0, 0.0805]], "relaxed_in": "r²SCAN+rVV10", "starting_structure": "a calculated one, made by putting other elements into a structure from the Materials Project or the Crystallography Open Database and relaxing it with the learned potential PET-OMat"}, "values": {"band_gap_eV": 1.6, "gap_type": "indirect", "valence_top_at": "zone-boundary point k = (0.5, 0, 0.5)", "conduction_bottom_at": "Γ", "least_direct_gap_eV": 1.94, "least_direct_gap_at": "Γ", "band_gap_with_spin_orbit_eV": 1.6}, "ground_state": {"method": "r²SCAN+rVV10", "program": "dft", "energy_above_hull_meV_per_atom": 0, "band_gap_eV": 1.14, "magnetic_order": "none"}, "notes_on_the_results": {"notes": ["Spin–orbit coupling doesn't change the gap in r²SCAN on this structure, and so is taken not to change HSE06's."]}, "run_times": {"this_property": ["HSE06 single point with band energies (7 atoms, 49 k-points, bands at 3 k-points): 12 s on 16 vCPUs (AMD EPYC).", "r²SCAN single point, 2 runs (7 atoms): 3 s (32 k-points) and 5 s (196 k-points) on 4 vCPUs (AMD EPYC).", "r²SCAN single point with band energies, 2 runs (7 atoms, 32 k-points): 4 s (bands at 19 k-points) and 12 s (bands at 40 k-points) on 4 vCPUs.", "r²SCAN+SOC single point with band energies (7 atoms, 32 k-points, with a search for the band edges over many further k-points): 10 s on 16 vCPUs (Intel Xeon).", "Together these used 7.5 vCPU-minutes.", "Of these, the runs added for a study of the band edges with spin–orbit coupling (methods run: r²SCAN, r²SCAN+SOC) used 4.3 vCPU-minutes.", "A calculation may also rest on runs that weren't added for it."]}}